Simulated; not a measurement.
{"formula": "EuTiO3", "space_group": "Pm-3m", "property": "relaxed structure and ground state", "method": {"name": "revPBE+D3", "program": "dft", "in_general": "The crystal is relaxed with density functional theory in a plane-wave PAW code, using revPBE+D3, with spin. That is revPBE, a GGA functional, with the D3(BJ) correction for dispersion forces. DFT starts from a learned potential's guess (PET-MAD or PET-OMat) where that lies near the starting structure, and from the starting structure too where the guess goes far. A few collinear magnetic orders are tried wherever a moment survives, and the relaxation keeps the starting symmetry unless such an order lowers it. All this is at 0 K, for perfectly ordered crystals, without zero-point energy, spin–orbit coupling or a Hubbard U.", "caveats": ["The ground state's runs didn't search the filling of the open d or f shell, so a state of lower energy, perhaps with a gap, may have been missed."]}, "notes": ["Eu's 4f electrons are in the valence. Functionals often place such levels poorly, and we haven't tested revPBE+D3 on them."], "structure": {"cell": {"a": 3.9}, "sites": [["Eu", "1a", 0, 0, 0], ["Ti", "1b", 0.5, 0.5, 0.5], ["O", "3c", 0, 0.5, 0.5]], "relaxed_in": "revPBE+D3", "starting_structure": "a measured one from the Crystallography Open Database", "before_relaxation": {"space_group": "Pm-3m", "cell": {"a": 3.905}, "sites": [["Eu", "1a", 0, 0, 0], ["Ti", "1b", 0.5, 0.5, 0.5], ["O", "3c", 0, 0.5, 0.5]]}}, "values": {"volume_Å3_per_atom": 11.86, "density_g_per_cm3": 6.94, "formation_energy_eV_per_atom": -3.131, "band_gap_eV": 0.0, "magnetic_order": "antiferromagnetic", "net_spin_moment_μB_per_formula_unit": 0.0, "largest_atomic_spin_moment_μB": 6.63}, "measured": ["Measured at an unlisted temperature: a = 3.905 Å (Brous et al., Acta Crystallographica 6, 67, 1953; COD 2310755). The relaxed volume is 0.4% smaller."], "notes_on_the_results": {"notes": ["Relaxed EuTiO₃: space group Pm-3m, 5 atoms in the primitive cell, 11.86 Å³ per atom, 6.94 g/cm³", "Neighbours: Eu has 12 O at 2.76 Å [EuO₁₂ cuboctahedron]. Ti has 6 O at 1.95 Å [TiO₆ octahedron]. O has 2 Ti at 1.95 Å (180° apart) and 4 Eu at 2.76 Å. The shortest Eu–Ti distance is 3.38 Å, Eu–Eu 3.90 Å and Ti–Ti 3.90 Å.", "Formation energy: −3.131 eV per atom, from bcc Eu (space group Im-3m, antiferromagnetic in revPBE+D3), ω-Ti (space group P6/mmm; revPBE+D3 puts this form 19 meV per atom lower than hcp Ti) and O₂ molecules.", "Magnetism: antiferromagnetic, with no net moment. Spins are opposed in all of the Eu–Eu pairs at 3.90 Å and in none at 5.52 Å. The spins form alternating (111) layers, 2.3 Å apart. The pairs that O bridges at over 140° are Eu–O–Eu at 5.52 Å (180°), all parallel. The moments within atomic spheres, whose radii are about 0.4 of each atom's shortest bond and so grow with it, are Eu ±6.63 μB.", "This is the lowest state found from 16 collinear starts. On the structure relaxed from parallel spins, rougher runs with fewer k-points give the states these energies in meV per Eu, by the share of Eu–Eu pairs that are opposed: this order (all at 3.90 Å and none at 5.52 Å), −3.9; parallel, 0; 1/3 at 3.90 Å and 2/3 at 5.52 Å, +5.5; 2/3 at 3.90 Å and 2/3 at 5.52 Å, +6.6. With the full k-points, and relaxed only where that promised a gain, this state lies 5.1 meV per Eu below parallel spins. This order promised next to none, so its structure is the one to which the parallel start relaxed.", "Band gap (revPBE+D3): none, so it is a metal. The density of states at the Fermi level, averaged over about 0.1 eV, is 0.51 per eV per atom."]}, "run_times": {"this_calculation": ["revPBE+D3 single point, 26 runs (spin-polarised): from 3 s (5 atoms, 128 k-points) to 10 s (10 atoms, 9×9×9 k-mesh) on 4 vCPUs, summing to 2.3 min.", "revPBE+D3 relaxation (5 atoms, 686 k-points, spin-polarised, 5 steps): 8 s on 4 vCPUs (Intel Xeon).", "revPBE+D3 single point with band energies (10 atoms, 9×9×9 k-mesh, bands at 72 k-points, spin-polarised): 17 s on 4 vCPUs (Intel Xeon).", "s-dftd3, D3 dispersion energies at several volumes (5 atoms): 1 s on 4 vCPUs (Intel Xeon).", "Together these used 11 vCPU-minutes."]}}